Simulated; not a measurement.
{"formula": "La3Cu3Si", "space_group": "C2/m", "property": "relaxed structure and formation energy", "method": {"name": "r²SCAN", "program": "dft", "known_error": "On alloys and other crystals with few anions or none in our tests, it missed measured formation enthalpies by 0.05 eV per atom and volumes by 1.5% on average. Its competing phases and elements may have used any of our builds. Put on one zero, their energies agreed within 0.13 meV per atom in nine of ten, but about one magnetic run in fifty ended in another state."}, "notes": ["A learned potential took the relaxation's first steps, and DFT finished it. No distortion of lower symmetry was looked for, except any that an order of spins or orbitals brings, so the crystal may be unstable against one.", "The hull is built from a list of measured and predicted phases of these elements, in the same method. Most of those were relaxed by a learned potential and then loosely by DFT, which in a few left the potential's cell as it was.", "In our tests the cohesive energies of 22 transition metals missed by 0.4 eV per atom on average, and a compound carries its elements' errors in proportion.", "The states at the Fermi level are averaged over about 0.1 eV.", "A label such as La1 counts that element's sites, in the structure's order.", "The formation energy is relative to double hcp La, fcc Cu and diamond Si.", "Our list of phases has no other structure of this formula, so none was compared."], "caution": "Some of these results are doubtful; see the notes after them.", "values": {"formation_energy_eV_per_atom": -0.336, "energy_above_hull_meV_per_atom": 55, "cohesive_energy_eV_per_atom": 4.36, "band_gap_eV": 0.0, "states_at_fermi_level_per_eV_per_atom": 0.66, "unenhanced_sommerfeld_coefficient_mJ_per_K2_per_mol_of_atoms": 1.55, "density_g_per_cm3": 6.33, "volume_Å3_per_atom": 23.81, "magnetic_order": "ferromagnetic", "kind_of_order_is_decided_in_this_method": false, "net_moment_μB_per_formula_unit": 0.43, "dimensions_of_bonding": 3, "is_polar": false, "nearest_neighbours_Å": {"Cu–Si": 2.41, "Cu–Cu": 2.54, "La–Cu": 2.99, "La–Si": 3.13}, "neighbours": {"La1": "4 Si (2 at 3.13, 1 at 3.15 and 1 at 3.22 Å), 7 Cu at 3.14 to 3.40 Å and 8 La at 4.00 to 4.26 Å", "La2": "7 Cu at 2.99 to 3.35 Å and 6 La at 3.72 to 3.99 Å", "La3": "6 Cu at 3.05 to 3.24 Å, 2 Si at 3.15 Å and 8 La at 3.82 to 4.16 Å", "Cu1": "2 Si at 2.41 Å, 1 Cu at 2.54 Å and 6 La at 3.05 to 3.18 Å", "Cu2": "2 Cu at 2.62 and 2.63 Å (120° apart) and 7 La at 2.99 to 3.35 Å", "Cu3": "1 Si at 2.46 Å, 1 Cu at 2.63 Å (Si–Cu–Cu 119°) and 7 La at 3.06 to 3.40 Å", "Si": "3 Cu (2 at 2.41 and 1 at 2.46 Å) and 6 La (2 at 3.13, 3 at 3.15 and 1 at 3.22 Å)"}, "lowest_mixture_of_other_formulas": [{"formula": "LaCu2", "space_group": "P6/mmm", "share_of_atoms": 0.5, "formation_energy_eV_per_atom": -0.195, "structure_is_from": "the Materials Project"}, {"formula": "La11Cu4Si6", "space_group": "C2/m", "share_of_atoms": 0.5, "formation_energy_eV_per_atom": -0.586, "structure_is_by_analogy": true}], "energy_above_that_mixture_meV_per_atom": 55}, "structure": {"cell": {"a": 10.982, "b": 4.161, "c": 15.81, "beta": 112.66}, "sites": [["La", "4i", 0.0823, 0, 0.4071], ["La", "4i", 0.0912, 0, 0.9224], ["La", "4i", 0.2769, 0, 0.2282], ["Cu", "4i", 0.3854, 0, 0.4372], ["Cu", "4i", 0.3962, 0, 0.9229], ["Cu", "4i", 0.424, 0, 0.7649], ["Si", "4i", 0.2248, 0, 0.6226]], "relaxed_in": "r²SCAN", "before_relaxation": {"source": "a calculated one from the Alexandria database", "space_group": "C2/m", "cell": {"a": 10.701, "b": 4.284, "c": 15.107, "beta": 109.8}, "sites": [["La", "4i", 0.0427, 0, 0.393], ["La", "4i", 0.1002, 0, 0.9192], ["La", "4i", 0.2611, 0, 0.2384], ["Cu", "4i", 0.3563, 0, 0.4597], ["Cu", "4i", 0.3992, 0, 0.9217], ["Cu", "4i", 0.4417, 0, 0.7621], ["Si", "4i", 0.2511, 0, 0.6061]]}}, "notes_on_the_results": {"notes": ["The crystal's relaxation moved far from the starting structure.", "The magnetic order is undecided, since a rougher run with opposed spins, which are slight within the atomic spheres, ended near or below parallel spins and wasn't followed up. DFT often gives a metal weak moments that the real one lacks, so this one's may not be real."]}, "run_times": {"relaxation_and_ground_state": ["The learned potential PET-MAD, first guess at the structure, which DFT may not use (14 atoms): 10 s on 4 vCPUs (Intel Xeon).", "r²SCAN single point, 2 runs (14 atoms): 29 s (120 k-points, light settings) and 43 s (36 k-points, spin-polarised) on 4 vCPUs (Intel Xeon).", "r²SCAN single point, 11 runs: from 13 s (14 atoms, 288 k-points) to 3.2 min (28 atoms, 60 k-points, spin-polarised, light settings) on 16 vCPUs, summing to 8.8 min.", "r²SCAN relaxation, 4 runs (14 atoms): from 23 s (120 k-points, 4 steps) to 2.2 min (144 k-points, spin-polarised, 9 steps) on 16 vCPUs, summing to 3.9 min.", "r²SCAN single point with band energies (14 atoms, 288 k-points, bands at 225 k-points, spin-polarised): 2.0 min on 16 vCPUs (AMD EPYC).", "Together these used 4.0 vCPU-hours."]}}